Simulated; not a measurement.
{"formula": "ThV2O6(SeO3)", "space_group": "Pbcm", "property": "elastic stiffness", "method": {"name": "r²SCAN, from the stresses under strains of about 1% with the atoms relaxed, at 0 K", "program": "dft", "known_error": "In our tests of r²SCAN on semiconductors and insulators without moments, the bulk modulus was typically 6% from the measured one (167 crystals), and the shear modulus 4%, mostly too high (57)."}, "notes": ["The constants are the independent ones, in Voigt's notation, with x along a and y in the plane of a and b.", "The first three moduli are a polycrystal's, as Hill's means of Reuss's and Voigt's bounds, and they give the sound speeds and the Debye temperature. The hydrostatic bulk modulus is a single crystal's, in the limit of zero pressure. The minimum conductivity is Cahill's estimate of what vibrations alone would carry in the same solid fully disordered, at high temperature, and isn't the crystal's.", "An elastically stable crystal can still have unstable vibrations.", "The values leave out spin–orbit coupling.", "The remaining notes are on the crystal's structure and ground state.", "In our tests on thirteen oxides of pentavalent V, the gap in r²SCAN was from 13% narrower than the measured one to 30% wider, and more often wider."], "values": {"bulk_modulus_GPa": 108, "shear_modulus_GPa": 39.5, "young_modulus_GPa": 106, "poisson_ratio": 0.34, "elastically_stable": true, "elastic_constants_GPa": {"C11": 185, "C12": 76.3, "C13": 79.4, "C22": 158, "C23": 55.3, "C33": 217, "C44": 44.0, "C55": 38.4, "C66": 17.9}, "density_g_per_cm3": 5.18, "hydrostatic_bulk_modulus_GPa": 107, "bulk_modulus_bounds_GPa": [107, 109], "shear_modulus_bounds_GPa": [35.6, 43.3], "universal_anisotropy_index": 1.1, "bulk_over_shear_modulus": 2.74, "young_moduli_along_x_y_z_GPa": [134, 124, 179], "linear_compressibilities_along_x_y_z_per_TPa": [2.57, 4.18, 2.6], "longitudinal_sound_speed_km_per_s": 5.57, "transverse_sound_speed_km_per_s": 2.76, "mean_sound_speed_km_per_s": 3.1, "debye_temperature_K": 385, "minimum_lattice_thermal_conductivity_W_per_m_K": 1.1}, "structure": {"cell": {"a": 6.873, "b": 14.521, "c": 7.153}, "sites": [["Th", "4d", 0.1457, 0.0458, 0.25], ["V", "4c", 0.4396, 0.25, 0], ["V", "4d", 0.1971, 0.7704, 0.25], ["Se", "4d", 0.307, 0.456, 0.25], ["O", "4c", 0.7227, 0.25, 0], ["O", "4d", 0.0268, 0.6905, 0.25], ["O", "4d", 0.1007, 0.8746, 0.25], ["O", "4d", 0.4791, 0.0117, 0.25], ["O", "4d", 0.4861, 0.7777, 0.25], ["O", "8e", 0.1745, 0.5105, 0.0749], ["O", "8e", 0.3028, 0.1597, 0.0475]], "relaxed_in": "r²SCAN", "starting_structure": "a measured one from the Crystallography Open Database"}, "ground_state": {"method": "r²SCAN", "program": "dft", "energy_above_hull_meV_per_atom": 6, "magnetic_order": "none"}, "run_times": {"this_property": ["r²SCAN relaxation in a fixed cell for the elastic constants, 7 runs (52 atoms, 24 k-points): from 59 s (6 steps) to 2.7 min (7 steps) on 16 vCPUs (Intel Xeon), summing to 11 min."]}}